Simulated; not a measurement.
{"formula": "NiIrGa", "space_group": "Cm", "property": "Bader charges", "method": {"name": "r²SCAN, with Bader's analysis of the density", "program": "our DFT code", "known_error": "In our tests on over 100 crystals, our DFT code's and VASP's mean charges of an element differed by 0.01 e in the median, and by about 0.3 e at most, in perchlorates, where our DFT code's match a calculation with all the electrons."}, "notes": ["Sites are numbered by element in the order of the structure's list, and are given only where an element's atoms differ by 0.05 e or more.", "A Bader charge is not an oxidation state: in a salt it's usually smaller, and in an alloy it also counts how the atoms share the space.", "Our own script averages the atoms' charges, and gives any maximum of the density on a bond between two like atoms of a non-metal or metalloid to those atoms.", "Electrons between the atoms, as in an electride, count as an atom's unless the density has a maximum there.", "The values leave out spin–orbit coupling.", "The remaining notes are on the crystal's structure and ground state.", "r²SCAN can give a metal moments that are too large, or that the real one lacks, and can choose the wrong order."], "values": {"mean_charges_e": {"Ni": 0.1, "Ir": -0.83, "Ga": 0.73}, "charges_of_unlike_sites_e": {"Ni1": -0.01, "Ni2": 0.21, "Ir1": -0.86, "Ir2": -0.8}, "mean_basin_volumes_Å3": {"Ni": 10.7, "Ir": 17.6, "Ga": 10.3}}, "structure": {"cell": {"a": 7.732, "b": 3.908, "c": 5.193, "beta": 100.05}, "sites": [["Ni", "2a", 0, 0, 0], ["Ni", "2a", 0.3255, 0, 0.1586], ["Ir", "2a", 0.3437, 0, 0.6726], ["Ir", "2a", 0.6521, 0, 0.3326], ["Ga", "2a", 0.6758, 0, 0.8562], ["Ga", "2a", 0.9895, 0, 0.4793]], "relaxed_in": "r²SCAN", "starting_structure": "a calculated one from the Alexandria database"}, "ground_state": {"method": "r²SCAN", "program": "our DFT code", "energy_above_hull_meV_per_atom": 23, "magnetic_order": "ferromagnetic"}, "notes_on_the_results": {"notes": ["The remaining notes are on the crystal's structure and ground state.", "Another structure of this formula, one from Alexandria in space group C2/m, lies 6 meV per atom below the crystal."]}, "run_times": {"this_property": ["Our DFT code, r²SCAN single point with Bader charges (6 atoms, 1,568 k-points, spin-polarised): 2.5 min on 16 vCPUs (Intel Xeon)."]}}